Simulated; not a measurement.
{"formula": "La2CuTi3O10", "space_group": "I-4m2", "property": "lattice thermal conductivity", "of": {"temperature_K": 300}, "method": {"name": "harmonic phonons by finite displacements in r²SCAN", "program": "Our DFT code for the forces and phonopy 4.13 for the interpolation, with our own scripts for the force constants and sums", "known_error": "In our tests of r²SCAN, 11 of 136 crystals with a measured structure had an imaginary mode, and in 7 crystals whose lowest mode was at 20i to 73i cm⁻¹, VASP's lay within 9 cm⁻¹ of it."}, "notes": ["Its magnetic state has less symmetry than its space group, as has any distortion that comes with it, which can split modes, and where it makes two kinds of one named point, the softer is listed.", "Wavevectors q are in the reciprocal axes of the conventional cell.", "The remaining notes are on the crystal's structure and ground state.", "r²SCAN can choose the wrong magnetic order, or give one to a crystal that really has none."], "caution": "The crystal's structure or ground state is in some doubt; see the notes after the results.", "values": {"conductivity_W_per_m_K": null}, "structure": {"cell": {"a": 3.831, "c": 26.096}, "sites": [["La", "4e", 0, 0, 0.4173], ["Cu", "2c", 0, 0.5, 0.25], ["Ti", "2a", 0, 0, 0], ["Ti", "4e", 0, 0, 0.1621], ["O", "4e", 0, 0, 0.0741], ["O", "4e", 0, 0, 0.2307], ["O", "4f", 0, 0.5, 0.0007], ["O", "4f", 0, 0.5, 0.1474], ["O", "4f", 0, 0.5, 0.6443]], "relaxed_in": "r²SCAN", "starting_structure": "a calculated one from the Materials Project"}, "ground_state": {"method": "r²SCAN", "program": "our DFT code", "energy_above_hull_meV_per_atom": 60, "magnetic_order": "antiferromagnetic"}, "notes_on_the_results": {"notes": ["No conductivity was calculated, since the Boltzmann equation needs every phonon to be real.", "There are imaginary modes at 3 of the 5 wavevectors that were calculated. The lowest calculated mode is 196i cm⁻¹ at q = (1/2, 1/2, 0). It has 100% of its kinetic energy on O, and moves the atoms mostly perpendicular to c. O moves furthest. So the crystal would distort at 0 K, unless zero-point motion prevents it. Heat can make such a structure stable, which harmonic phonons can't show.", "The remaining notes are on the crystal's structure and ground state.", "Without a U, the gap in r²SCAN of a compound with moments on an open d shell can be several times too narrow."]}, "run_times": {"this_property": ["Our DFT code, r²SCAN single point, 123 runs (spin-polarised): from 32 s (32 atoms, 60 k-points) to 3.2 min (64 atoms, 30 k-points) on 16 vCPUs, summing to 3.1 h.", "Our DFT code, PBEsol+U single point, 2 runs (32 atoms, 36 k-points, spin-polarised): 43 to 54 s each on 4 vCPUs.", "Our DFT code, PBEsol+U single point (32 atoms, 100 k-points, spin-polarised): 36 s on 16 vCPUs (AMD EPYC).", "Our DFT code, PBEsol+U search for the lowest filling of the orbitals (32 atoms, 9 k-points, spin-polarised, light settings): 61 s on 4 vCPUs (AMD EPYC).", "Our DFT code, PBEsol+U relaxation (32 atoms, 36 k-points, spin-polarised, 7 steps): 46 s on 16 vCPUs (AMD EPYC).", "Our DFT code, PBEsol+U single point with band energies, 3 runs (32 atoms, 100 k-points, spin-polarised): from 42 s (bands at 16 k-points) to 69 s (bands at 45 k-points) on 16 vCPUs, summing to 2.7 min.", "Our DFT code, PBEsol+U DFPT permittivity and Born charges with their ground state (32 atoms, 48 k-points, further k-points of its own for the field's response, spin-polarised): 3.7 min on 16 vCPUs (AMD EPYC).", "phonopy, phonon spectrum and thermal properties from given force constants (16 atoms): 13 s on 4 vCPUs (Intel Xeon).", "phonopy, phonon density of states from given force constants (16 atoms): 6 s on 4 vCPUs (Intel Xeon).", "Together these used 52 vCPU-hours."]}}